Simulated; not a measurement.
{"reaction": "[TaO(OH)₄(H₂O)]⁻ + H₄SiO₄ ⇌ [TaO(H₃SiO₄)(OH)₃(H₂O)]⁻ + H₂O", "what": "Exchange of hydroxide, oxide or water for H₄SiO₄, to give Ta(V) with 1 × silicate, at a net charge of −1", "ligand": {"name": "silicate", "as_a_neutral_molecule": "H₄SiO₄", "SMILES_without_its_movable_protons,_and_with_its_donors_numbered": "[O-:1][Si]([O-:2])([O-:3])[O-:4]"}, "about": "An equilibrium in water at 25 °C and infinite dilution, of the sort that decides what wet etches, cleans and polishes dissolve and keep in solution. A complex here has one central atom, and is given in its lowest form found, with whatever number of bound waters that has. Ions and ligands are crossed to fill series, so many of these species would really precipitate, polymerise or react further, or form too slowly to be seen, and none of that is considered.", "series": ["Exchange of hydroxide, oxide or water for H₄SiO₄, to give M(V) with 1 × silicate, at a net charge of −1", "Exchange of hydroxide, oxide or water for L, with a charge of 0, to give Ta(V) with 1 × L, at a net charge of −1", "Exchange of hydroxide, oxide or water for H₄SiO₄, to give Ta(V) with n × silicate, at a net charge of −1", "Exchange of hydroxide, oxide or water for H₄SiO₄, to give Ta(V) with 1 × silicate, at a net charge of q"], "method": {"solvent": "There are two models of the water, both inside a continuum. The fuller one gives each solute 12 explicit outer waters, beyond any that are bound to its centre. The other has no outer waters. The continuum has no hydrogen bonds, and hydrates small or highly charged ions too weakly, so without outer waters a reaction that neutralises charge is often too favourable by many powers of ten.", "structures": "The learned potential OrbMol-v2, with a cheap continuum and corrections from DFT, searched the number of bound waters, the donors, the protons' places, the shape and the conformation. The lowest forms were then relaxed in B3LYP-D4 by PySCF, in C-PCM water with SMD's radii, with def2-SVP on H to F, def2-TZVP on heavier atoms (less the main groups' f functions), and diffuse functions on N, chalcogens and halogens. They were ranked by their free energy in ωB97M-V, the main method, less 8 kJ/mol for each bound water, which is our estimate of its gain from outer waters. The lowest was given outer waters, as were any close second and any likely form with one or two more bound waters, which may last only among outer ones. The lowest of those was then taken, by that method and the potential's vibrations, or by DFT's own where those were in doubt. It's used in every method. The model with no outer waters uses the form from which that cluster was begun, which needn't be its own lowest. Except under its clusters, a species is described below as it is with no outer waters.", "outer_waters": "The learned potential searched about 250 arrangements of the outer waters on that form, and B3LYP-D4 relaxed the whole of the likeliest cluster in which the solute keeps its protons and ligands. Its vibrations are from one-sided differences of DFT's forces, less the potential's estimate of their anharmonic error. A solute X has the chemical potential of X(H₂O)₁₂, less that of (H₂O)₁₂ at a twelfth of the liquid's concentration. One minimum so stands for the liquid's many arrangements. Bound waters may come off as it relaxes, which leaves more than 12 outer ones, and those further ones are subtracted at water's own chemical potential. The solute's conformation isn't searched again among the waters, so it may keep an inner hydrogen bond that they would really open. A free ligand, or an ion with only water's ligands, usually has the mean of two or three independent searches. Any CCSD(T) value with outer waters is ωB97M-V's, plus what CCSD(T) changes in the reaction without them, in which each proton is for this counted as H₃O⁺ less H₂O. There is none if a species has another form among the waters.", "free_energies": "All methods share the terms for nuclear motion: a rigid rotor with B3LYP-D4's unscaled harmonic vibrations, from differences of its forces, with Grimme's free-rotor entropy for modes under about 100 cm⁻¹. Small imaginary wavenumbers, which waters' nearly free turns often give, count as real. The terms include the spin's multiplicity and the symmetry number, which for a complex and its clusters is that of its donors on the nearest ideal polyhedron, halved if it's chiral and its ligand isn't. A linear complex has the whole molecule's, if that is larger. Other forms, conformers and orbital degeneracy aren't counted. Solutes are at 1 mol/L, and water is the pure liquid.", "stand_ins": "So it searched again, with a closed-shell element standing in for the centre, for the forms and outer waters of [TaO(OH)₄(H₂O)]⁻, and for the forms and outer waters of [TaO(H₃SiO₄)(OH)₃(H₂O)]⁻. DFT relaxed both results with the real element, and the second was taken if it was clearly lower or a new form.", "energies": "Final energies are single points by PySCF, in the def2-TZVPD basis with density fitting, in SMD's continuum of water at 25 °C, with SMD18's radii for Br and I and at least 2 Å for each metal. Elements past Kr have def2's scalar-relativistic core potentials, and there is no other relativity, no spin–orbit coupling and no counterpoise correction. The second continuum is C-PCM, with 1.2 times the van der Waals radii (1.32 Å for H, and at least 2.4 Å for metals) and no surface tensions. The values in a vacuum are on the same structures. There most ions with two or more negative charges don't bind their last electrons, which only the basis holds in. CCSD(T) is a composite estimate of its basis limit in a vacuum, with ωB97M-V's solvation energy added: Hartree–Fock in quadruple zeta, MP2's correlation extrapolated from triple and quadruple zeta (both by PySCF), and Psi4's DLPNO-CCSD(T) less its local MP2 in triple zeta, with its normal cut-offs, but for a tight one on pairs and looser ones on triples. The bases are jun-cc-pV(n+d)Z for H, B to F and Al to Cl, cc-pwCVnZ for the d block, and aug-cc-pwCVnZ less its highest diffuse shell for the heavier p block, with core potentials from Cu on. The d block's outer cores and the heavier p block's d shells are correlated, and other cores are frozen. On 14 small reactions of ours, the local approximation was 0.014 eV (0.6% of their mean size) from canonical CCSD(T) on average, and at most 0.04 eV (3%), and bound every complex a little too weakly. The local approximation can err more for a metal's oxo ions than for other species. On seven such reactions it was within 0.04 eV of canonical CCSD(T) for four, and off by 1.0, 2.2 and 2.3 powers of ten for the rest, the last being for HMnO₄'s pKa with no outer waters, which it puts at −2.0 against the canonical −4.3 (about 50% off).", "water": "With outer waters, a water molecule's chemical potential is the step from (H₂O)₁₂ to (H₂O)₁₃, by the means of about 16 searches of each. Without them, it's that of one molecule in the continuum, at 55.34 mol/L.", "properties": "Charges, spins and Wiberg's bond orders are of ωB97M-V's orbitals in SMD, in intrinsic atomic orbitals that are built on the free atoms' Hartree–Fock orbitals. The frontier levels are that calculation's too, where the lowest empty one is often a diffuse state, and the dipole is about the centre of mass.", "tests": "Of 464 species that were searched again with twice the starts, 13 came out over 14 kJ/mol lower with outer waters, which is 2.5 powers of ten in a constant, and 13 as much higher. The largest fall was 25 kJ/mol. Of 925 searches of outer waters on ions that had several, 1 ended over 25 kJ/mol above their middle one, or the lower of two. Such a stray is left out, but wouldn't be noticed in a complex with a ligand, which nearly always has only one. In 189 reactions with no outer waters, ωB97M-V/def2-QZVPPD was 2.9 kJ/mol from the main method on average (4.2% of their free energies' mean size). In 189 reactions with no outer waters, ωB97M-V by Psi4 was 0.9 kJ/mol from the main method on average (1.3% of their free energies' mean size).", "runs": "The runs below include those on rival forms, whose warnings needn't apply to the forms that are used."}, "results": [{"model": "with 12 outer waters", "equation": "[TaO(OH)₄(H₂O)]⁻ + H₄SiO₄ ⇌ [TaO(H₃SiO₄)(OH)₃(H₂O)]⁻ + H₂O", "known_error": "We found too few measured constants of this sort to check it. As a rough guide, this is the check of our binding constants. Against 553 binding constants that were measured, or follow from measured constants, ωB97M-V's values with 12 outer waters were 2.5 powers of ten off on average (50% of their mean size), with a mean error of +1.8.", "scatter": "Independent searches of one solute's outer waters scatter by about 6 kJ/mol, which here is a standard deviation of about 1.4 in the value.", "log₁₀ K of exchange": {"ωB97M-V": 3.9, "PBE0-D3(BJ)": 4.1, "r²SCAN-D4": 3.2, "CCSD(T)": 4.2}, "agreement": "The 4 methods agree in sign, and span 1.0, or 26% of ωB97M-V's value. They share the structures and the model of the water, whose errors aren't in that spread."}, {"model": "with no outer waters", "equation": "[TaO(OH)₄(H₂O)]⁻ + H₄SiO₄ ⇌ [TaO(H₃SiO₄)(OH)₃(H₂O)]⁻ + H₂O", "known_error": "We found too few measured constants of this sort to check it. As a rough guide, this is the check of our binding constants. Against 553 binding constants that were measured, or follow from measured constants, ωB97M-V's values with no outer waters were 9.3 powers of ten off on average (185% of their mean size), with a mean error of +9.3.", "log₁₀ K of exchange": {"ωB97M-V": 4.6, "PBE0-D3(BJ)": 5.1, "r²SCAN-D4": 5.0, "LC-ωPBE-D3(BJ)": 4.9, "CCSD(T)": 5.0}, "agreement": "The 5 methods agree in sign, and span 0.5, or 11% of ωB97M-V's value. They share the structures and the model of the water, whose errors aren't in that spread.", "in_another_continuum": {"ωB97M-V in C-PCM": 6.1}}], "free_energy's_parts_kJ_per_mol": {"ωB97M-V energy in a vacuum": -106.0, "ωB97M-V SMD solvation": 47.3, "B3LYP-D4 nuclear motion, with spin and symmetry": 32.3, "total with no outer waters": -26.4, "ωB97M-V change to the model with outer waters": 4.3, "total with 12 outer waters": -22.1}, "species": [{"species": "[TaO(OH)₄(H₂O)]⁻", "spin": "singlet", "coordination_number": 6, "shape": "distorted octahedral", "opposite_each_other": ["H₂O and O", "OH and OH", "OH and OH"], "bonds_to_the_centre": [{"donor": "O", "B3LYP-D4_lengths_Å": [1.787], "ωB97M-V_bond_orders": [1.6]}, {"donor": "OH", "B3LYP-D4_lengths_Å": [1.994, 2.007, 2.034, 2.035], "ωB97M-V_bond_orders": [0.76, 0.73, 0.65, 0.65]}, {"donor": "H₂O", "B3LYP-D4_lengths_Å": [2.523], "ωB97M-V_bond_orders": [0.16]}], "ωB97M-V_charges_e": {"Ta": 1.88, "H₂O": 0.1, "OH, on average": -0.53, "O": -0.88}, "most_positive_proton": {"on": "O", "ωB97M-V_charge_e": 0.424, "B3LYP-D4_bond_length_Å": 0.97}, "ωB97M-V_levels_eV": {"highest filled": -10.027, "lowest empty": 0.773}, "ωB97M-V_dipole_D": 13.28, "ωB97M-V_SMD_solvation_energy_kJ_per_mol": -378.6, "CCSD_T1_diagnostic": 0.0188, "B3LYP-D4_zero_point_energy_kJ_per_mol": 201.5, "symmetry_number": 4, "searched": {"relaxations by the learned potential": 528, "constitutions ranked by DFT": 20, "forms that DFT began to relax": 14}, "other_forms": [{"form": "[Ta(OH)₆]⁻", "spin": "singlet", "shape": "octahedral", "donors": {"OH": 6}, "free_energy_above_it_with_no_outer_waters_kJ_per_mol": {"ωB97M-V": -2.2, "PBE0-D3(BJ)": 0.2, "r²SCAN-D4": -2.7, "LC-ωPBE-D3(BJ)": -3.8}}, {"form": "[TaO(OH)₄]⁻", "spin": "singlet", "shape": "trigonal bipyramidal", "donors": {"OH": 4, "O": 1}, "free_energy_above_it_with_no_outer_waters_kJ_per_mol": {"ωB97M-V": -0.4, "PBE0-D3(BJ)": -6.9, "r²SCAN-D4": -1.3, "LC-ωPBE-D3(BJ)": -3.8}}], "forms_compared_with_outer_waters": {"about": "Each is from its own search, and as DFT left it. Their free energies are by ωB97M-V and the learned potential's vibrations, and are unsure by about 10 kJ/mol. ", "forms": [{"form": "[TaO(OH)₄(H₂O)]⁻", "spin": "singlet", "shape": "octahedral", "donors": {"H₂O": 1, "OH": 4, "O": 1}, "free_energy_kJ_per_mol": 0}, {"form": "[Ta(OH)₆]⁻", "spin": "singlet", "shape": "octahedral", "donors": {"OH": 6}, "free_energy_kJ_per_mol": 18}]}, "its_clusters_with_outer_waters": [{"hydrogen_bonds_given_to_the_outer_waters": 6, "hydrogen_bonds_taken_from_them": 7, "ωB97M-V_charge_on_them_e": -0.27, "B3LYP-D4_bonds_to_the_centre_Å": {"O": [1.789], "OH": [1.971, 2.011, 2.039, 2.081], "H₂O": [2.426]}, "ωB97M-V_chemical_potential_less_that_with_no_outer_waters_kJ_per_mol": -10.8}, {"hydrogen_bonds_given_to_the_outer_waters": 4, "hydrogen_bonds_taken_from_them": 7, "ωB97M-V_charge_on_them_e": -0.29, "B3LYP-D4_bonds_to_the_centre_Å": {"O": [1.802], "OH": [1.969, 2.004, 2.025, 2.089], "H₂O": [2.365]}, "ωB97M-V_chemical_potential_less_that_with_no_outer_waters_kJ_per_mol": -11.0}]}, {"species": "H₄SiO₄", "spin": "singlet", "the_ligands'_movable_protons_are_on": {"O": 4}, "most_positive_proton": {"on": "O", "ωB97M-V_charge_e": 0.428, "B3LYP-D4_bond_length_Å": 0.969}, "ωB97M-V_most_negative_donor's_charge_e": -0.92, "ωB97M-V_levels_eV": {"highest filled": -11.719, "lowest empty": 0.585}, "ωB97M-V_dipole_D": 0.04, "ωB97M-V_SMD_solvation_energy_kJ_per_mol": -61.8, "CCSD_T1_diagnostic": 0.011, "B3LYP-D4_zero_point_energy_kJ_per_mol": 146.7, "symmetry_number": 2, "searched": {"relaxations by the learned potential": 176, "constitutions ranked by DFT": 1, "forms that DFT began to relax": 5}, "its_clusters_with_outer_waters": [{"hydrogen_bonds_given_to_the_outer_waters": 4, "hydrogen_bonds_taken_from_them": 5, "ωB97M-V_charge_on_them_e": 0.13, "ωB97M-V_chemical_potential_less_that_with_no_outer_waters_kJ_per_mol": 3.9}, {"hydrogen_bonds_given_to_the_outer_waters": 4, "hydrogen_bonds_taken_from_them": 5, "ωB97M-V_charge_on_them_e": 0.13, "ωB97M-V_chemical_potential_less_that_with_no_outer_waters_kJ_per_mol": 3.7}, {"hydrogen_bonds_given_to_the_outer_waters": 4, "hydrogen_bonds_taken_from_them": 5, "ωB97M-V_charge_on_them_e": 0.12, "ωB97M-V_chemical_potential_less_that_with_no_outer_waters_kJ_per_mol": 6.5}]}, {"species": "[TaO(H₃SiO₄)(OH)₃(H₂O)]⁻", "spin": "singlet", "coordination_number": 6, "shape": "distorted octahedral", "opposite_each_other": ["H₂O and O", "O of H₃SiO₄ and OH", "OH and OH"], "bonds_to_the_centre": [{"donor": "O of H₃SiO₄", "B3LYP-D4_lengths_Å": [2.032], "ωB97M-V_bond_orders": [0.63]}, {"donor": "O", "B3LYP-D4_lengths_Å": [1.78], "ωB97M-V_bond_orders": [1.64]}, {"donor": "OH", "B3LYP-D4_lengths_Å": [1.99, 1.998, 2.066], "ωB97M-V_bond_orders": [0.77, 0.75, 0.59]}, {"donor": "H₂O", "B3LYP-D4_lengths_Å": [2.511], "ωB97M-V_bond_orders": [0.17]}], "ωB97M-V_charges_e": {"Ta": 1.88, "H₃SiO₄": -0.62, "OH, on average": -0.49, "O": -0.85, "H₂O": 0.07}, "the_ligands'_movable_protons_are_on": {"O": 3}, "most_positive_proton": {"on": "O", "ωB97M-V_charge_e": 0.424, "B3LYP-D4_bond_length_Å": 0.969}, "ωB97M-V_levels_eV": {"highest filled": -10.283, "lowest empty": 0.646}, "ωB97M-V_dipole_D": 14.24, "ωB97M-V_SMD_solvation_energy_kJ_per_mol": -362.3, "CCSD_T1_diagnostic": 0.017, "B3LYP-D4_zero_point_energy_kJ_per_mol": 299.5, "symmetry_number": 1, "searched": {"relaxations by the learned potential": 1320, "constitutions ranked by DFT": 108, "forms that DFT began to relax": 30}, "other_forms": [{"form": "[Ta(H₃SiO₄)(OH)₅]⁻", "spin": "singlet", "shape": "octahedral", "donors": {"O of H₃SiO₄": 1, "OH": 5}, "the_ligands'_movable_protons_are_on": {"O": 3}, "free_energy_above_it_with_no_outer_waters_kJ_per_mol": {"ωB97M-V": -6.4, "PBE0-D3(BJ)": -3.6, "r²SCAN-D4": -6.6, "LC-ωPBE-D3(BJ)": -7.5}}, {"form": "[TaO(H₃SiO₄)(OH)₃]⁻", "spin": "singlet", "shape": "square pyramidal", "donors": {"O of H₃SiO₄": 1, "OH": 3, "O": 1}, "the_ligands'_movable_protons_are_on": {"O": 3}, "free_energy_above_it_with_no_outer_waters_kJ_per_mol": {"ωB97M-V": 4.2, "PBE0-D3(BJ)": -0.9, "r²SCAN-D4": 5.4, "LC-ωPBE-D3(BJ)": 0.5}}], "B3LYP-D4_harmonic_wavenumbers_cm⁻¹": "51 100 110 133 139 162 170 186 196 207 208 218 228 241 253 266 275 300 311 313 331 370 394 403 458 490 499 511 561 631 663 682 754 771 789 817 848 862 889 931 990 1182 1605 3182 3497 3805 3808 3813 3816 3821 3833", "B3LYP-D4_atoms_Å": "Ta 0.000 0.000 0.000; O 0.591 0.231 -1.930; Si -0.116 0.317 -3.371; O -0.799 1.832 -3.413; O -1.244 -0.859 -3.531; O 0.886 0.120 -4.654; O 1.069 1.603 0.527; O -1.479 -1.119 -0.911; O -1.196 0.093 1.588; O 1.129 -1.249 0.577; O -1.493 1.885 -0.722; H -1.366 2.073 -4.161; H 1.510 0.832 -4.863; H 0.700 2.476 0.328; H -1.537 -1.121 -2.611; H -2.262 -1.316 -0.380; H -2.011 0.614 1.556; H -2.434 1.682 -0.607; H -1.384 2.062 -1.684", "forms_compared_with_outer_waters": {"about": "Each is from its own search, and as DFT left it. Their free energies are by ωB97M-V and the learned potential's vibrations, and are unsure by about 10 kJ/mol. ", "forms": [{"form": "[TaO(H₃SiO₄)(OH)₃(H₂O)]⁻", "spin": "singlet", "shape": "octahedral", "donors": {"O of H₃SiO₄": 1, "OH": 3, "O": 1, "H₂O": 1}, "the_ligands'_movable_protons_are_on": {"O": 3}, "free_energy_kJ_per_mol": 0}, {"form": "[Ta(H₃SiO₄)(OH)₅]⁻", "spin": "singlet", "shape": "octahedral", "donors": {"O of H₃SiO₄": 1, "OH": 5}, "the_ligands'_movable_protons_are_on": {"O": 3}, "free_energy_kJ_per_mol": 1}]}, "its_clusters_with_outer_waters": [{"hydrogen_bonds_given_to_the_outer_waters": 5, "hydrogen_bonds_taken_from_them": 8, "ωB97M-V_charge_on_them_e": -0.17, "B3LYP-D4_bonds_to_the_centre_Å": {"O of H₃SiO₄": [2.014], "O": [1.779], "OH": [1.976, 2.027, 2.083], "H₂O": [2.484]}, "ωB97M-V_chemical_potential_less_that_with_no_outer_waters_kJ_per_mol": -10.9}], "the_first_cluster's_B3LYP-D4_atoms_Å": "Ta 0.000 0.000 0.000; O 0.627 0.597 -1.818; Si 0.161 0.411 -3.346; O -1.078 1.459 -3.613; O -0.349 -1.149 -3.566; O 1.344 0.706 -4.440; O 0.580 1.690 0.844; O -1.111 -1.427 -1.032; O -1.312 -0.343 1.507; O 1.368 -1.052 0.431; O -1.878 1.414 -0.802; H -1.567 1.324 -4.467; H 2.092 0.042 -4.405; H -0.043 2.440 0.953; H -0.703 -1.493 -2.700; H -2.070 -1.292 -1.016; H -1.265 -1.253 1.886; H -2.730 0.976 -0.561; H -1.869 1.531 -1.774; O 1.171 -4.322 -2.265; H 0.493 -4.239 -1.552; H 0.723 -4.025 -3.071; O -1.600 3.493 1.098; H -1.853 2.942 0.329; H -1.868 2.943 1.871; O 0.887 -2.610 -5.485; H 0.359 -2.217 -4.746; H 0.613 -3.537 -5.547; O -1.041 -2.969 2.388; H -0.917 -3.408 1.514; H -1.851 -3.359 2.751; O -2.084 1.670 3.140; H -3.009 1.498 3.373; H -1.807 0.891 2.589; O -2.147 0.889 -6.055; H -1.368 0.428 -6.452; H -2.837 0.211 -5.995; O 0.259 -0.203 -6.918; H 0.739 0.266 -6.203; H 0.368 -1.141 -6.660; O 3.102 -1.308 -4.263; H 2.504 -1.932 -4.725; H 3.048 -1.575 -3.311; O 2.867 -2.206 -1.658; H 2.379 -1.726 -0.951; H 2.294 -2.984 -1.857; O -3.793 -0.092 0.402; H -4.394 0.392 0.988; H -2.972 -0.248 0.936; O 3.099 2.066 1.811; H 3.303 3.004 1.686; H 2.181 1.960 1.457; O -0.689 -3.914 -0.232; H -0.887 -2.983 -0.551; H -1.478 -4.432 -0.454"}], "run_times": ["a search by a learned potential (OrbMol-v2, with a cheap continuum), with single points by B3LYP-D4 in C-PCM water in PySCF, 3 runs (3 to 13 atoms): 18 to 87 s each on 8 vCPUs (AMD EPYC).", "relaxation of the likeliest forms by B3LYP-D4 in C-PCM water, in PySCF, 9 runs (13 to 22 atoms): 68 to 655 s each on 8 vCPUs (AMD EPYC, Intel Xeon).", "a search by a learned potential (OrbMol-v2, with a cheap continuum), with single points and forces by B3LYP-D4 in C-PCM water in PySCF (16 atoms): 181 s on 8 vCPUs (Intel Xeon).", "a search by a learned potential (OrbMol-v2, with a cheap continuum and a closed-shell stand-in for the centre), with single points by B3LYP-D4 in C-PCM water in PySCF (13 atoms): 87 s on 8 vCPUs (AMD EPYC).", "a search by a learned potential (OrbMol-v2, with a cheap continuum and a closed-shell stand-in for the centre), with single points and forces by B3LYP-D4 in C-PCM water in PySCF (16 atoms): 122 s on 8 vCPUs (AMD EPYC).", "relaxation of the likeliest forms by B3LYP-D4 in C-PCM water, in PySCF, 3 runs (3 to 9 atoms): 17 to 154 s each on 4 vCPUs (AMD EPYC).", "vibrations by B3LYP-D4 in C-PCM water, in PySCF, 3 runs (3 to 10 atoms): 5 to 181 s each on 4 vCPUs (AMD EPYC, Intel Xeon).", "def2-TZVPD single points in PySCF, in four functionals in SMD water, and in ωB97M-V also in C-PCM and a vacuum, 22 runs (3 to 19 atoms): 11 to 793 s each on 4 vCPUs (AMD EPYC, Intel Xeon).", "vibrations by B3LYP-D4 in C-PCM water, in PySCF, 5 runs (13 to 19 atoms): 173 to 495 s each on 16 vCPUs (AMD EPYC, Intel Xeon).", "a search for forms with more bound waters by a learned potential (OrbMol-v2, with a cheap continuum), with single points by B3LYP-D4 in C-PCM water in PySCF, 2 runs (16 to 22 atoms): 44 to 105 s each on 8 vCPUs (AMD EPYC).", "a search of outer waters by a learned potential (OrbMol-v2, with a cheap continuum), 9 runs (45 to 55 atoms): 722 to 1,489 s each on 32 vCPUs (AMD EPYC).", "relaxation with outer waters by B3LYP-D4 in C-PCM water, in PySCF, 15 runs (45 to 55 atoms): 342 to 1,499 s each on 16 vCPUs (AMD EPYC, Intel Xeon).", "a search of outer waters by a learned potential (OrbMol-v2, with a cheap continuum), with a closed-shell stand-in for the centre, 6 runs (49 to 55 atoms): 1,105 to 1,394 s each on 32 vCPUs (AMD EPYC).", "def2-TZVPD single points in PySCF, in three functionals in SMD water, 7 runs (45 to 49 atoms): 561 to 1,106 s each on 16 vCPUs (AMD EPYC, Intel Xeon).", "vibrations with outer waters by B3LYP-D4 in C-PCM water, in PySCF, 10 runs (45 to 55 atoms): 1,273 to 2,338 s each on 32 vCPUs (AMD EPYC).", "a search by a learned potential (OrbMol-v2, with a cheap continuum), with single points by B3LYP-D4 in C-PCM water in PySCF (22 atoms): 298 s on 16 vCPUs (Intel Xeon).", "a search by a learned potential (OrbMol-v2, with a cheap continuum), with single points and forces by B3LYP-D4 in C-PCM water in PySCF, 2 runs (22 atoms): 412 to 495 s each on 16 vCPUs (AMD EPYC).", "a search by a learned potential (OrbMol-v2, with a cheap continuum and a closed-shell stand-in for the centre), with single points by B3LYP-D4 in C-PCM water in PySCF (22 atoms): 167 s on 16 vCPUs (Intel Xeon).", "a search by a learned potential (OrbMol-v2, with a cheap continuum and a closed-shell stand-in for the centre), with single points and forces by B3LYP-D4 in C-PCM water in PySCF, 2 runs (22 atoms): 251 to 348 s each on 16 vCPUs (AMD EPYC).", "def2-TZVPD single points in PySCF, in three functionals in SMD water, 2 runs (55 atoms): 919 to 946 s each on 32 vCPUs (AMD EPYC)."]}